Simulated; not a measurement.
{"formula": "Ag2Au9Ge", "space_group": "P4/mmm", "property": "Bader charges", "method": {"name": "r²SCAN, with Bader's analysis of the density", "program": "our DFT code", "known_error": "In our tests on over 100 crystals, our DFT code's and VASP's mean charges of an element differed by 0.01 e in the median, and by about 0.3 e at most, in perchlorates, where our DFT code's match a calculation with all the electrons."}, "notes": ["Sites are numbered by element in the order of the structure's list, and are given only where an element's atoms differ by 0.05 e or more.", "A Bader charge is not an oxidation state: in a salt it's usually smaller, and in an alloy it also counts how the atoms share the space.", "Our own script averages the atoms' charges, and gives any maximum of the density on a bond between two like atoms of a non-metal or metalloid to those atoms.", "Electrons between the atoms, as in an electride, count as an atom's unless the density has a maximum there.", "The values leave out spin–orbit coupling."], "structure": {"cell": {"a": 4.108, "c": 12.491}, "sites": [["Ag", "2g", 0, 0, 0.3344], ["Au", "1c", 0.5, 0.5, 0], ["Au", "2e", 0, 0.5, 0.5], ["Au", "2h", 0.5, 0.5, 0.3347], ["Au", "4i", 0, 0.5, 0.1682], ["Ge", "1a", 0, 0, 0]], "relaxed_in": "r²SCAN", "starting_structure": "a calculated one from the Alexandria database"}, "values": {"mean_charges_e": {"Ag": 0.3, "Au": -0.12, "Ge": 0.48}, "charges_of_unlike_sites_e": {"Au1": -0.16, "Au2": -0.1, "Au3": -0.1, "Au4": -0.13}, "mean_basin_volumes_Å3": {"Ag": 15.2, "Au": 18.3, "Ge": 15.2}}, "ground_state": {"method": "r²SCAN", "program": "our DFT code", "energy_above_hull_meV_per_atom": 60, "magnetic_order": "none"}, "run_times": {"this_property": ["Our DFT code, r²SCAN single point with Bader charges (12 atoms, 432 k-points): 53 s on 4 vCPUs (Intel Xeon)."]}}